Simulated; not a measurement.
{"formula": "BiMgO3", "space_group": "P2_1/c", "property": "surface energy and band edges", "of": {"face": "(0 0 1)", "terminations": ["MgO, with MgO at 0.42 Å beneath it as cut", "O, with O at 0.57 Å and 2 Bi at 0.89 Å beneath it as cut"]}, "method": {"name": "r²SCAN on a slab, with HSE06 for the band edges that are marked so", "program": "dft", "known_error": "In our tests on ten faces, ionisation energies were on average 0.4 eV off in HSE06 and 0.8 in r²SCAN, and up to 1.1 and 1.7 too low (MgO), and seven faces' affinities 0.3 and 0.4 eV off on average, and up to 0.9 and 1.2; the surface energy is untested."}, "notes": ["The band edges are the crystal's own, and leave out the face's states in the gap, which either side may hold.", "The slab's two sides differ, so its energy and stress are their means, and any pair of numbers is in the order of the terminations.", "The slab is bare and stoichiometric. A learned potential (PET-OMat) chose its cut and starting positions, from which r²SCAN relaxed it, with its middle held. A reconstruction may have been missed.", "The remaining notes are on the crystal's structure and ground state.", "The gap in r²SCAN is typically 20 to 30% too narrow, by our tests.", "With spin–orbit coupling a gap in r²SCAN is usually too narrow, so it needn't be nearer the real one than the gap without."], "caution": "Some of these results are doubtful; see the notes after them.", "structure": {"cell": {"a": 5.603, "b": 5.657, "c": 9.811, "beta": 124.61}, "sites": [["Bi", "2a", 0, 0, 0], ["Bi", "2d", 0.5, 0, 0.5], ["Mg", "4e", 0.242, 0.0213, 0.7196], ["O", "4e", 0.1278, 0.1422, 0.4613], ["O", "4e", 0.2436, 0.6895, 0.3902], ["O", "4e", 0.4135, 0.1346, 0.2716]], "relaxed_in": "r²SCAN", "starting_structure": "a guess, made by putting other elements into another crystal's structure, and relaxing or resizing it with learned potentials", "slab": {"atoms": 60, "thickness_A": 24.2, "surface_cell": {"a": 5.6, "b": 5.66, "gamma": 90.0}}}, "values": {"mean_surface_energy_J_per_m2": null, "ionisation_energy_eV": [6.08, 4.86], "electron_affinity_eV": [4.39, 3.17], "ionisation_energy_hse06_eV": [6.61, 5.22], "electron_affinity_hse06_eV": [4.25, 2.85], "empty_surface_states_below_conduction_bottom_eV": 1.15, "mean_tensile_surface_stress_averaged_over_directions_N_per_m": 1.7, "outer_atoms_move_out_from_slab_middle_A": [{"Mg": -0.63, "O": -0.36}, {"O": -0.27}]}, "ground_state": {"method": "r²SCAN", "program": "dft", "energy_above_hull_meV_per_atom": 117, "magnetic_order": "none"}, "notes_on_the_results": {"notes": ["Relaxed in a learned potential, the crystal would itself distort in this face's cell. That may have lowered the surface energy by up to 0.47 J/m², so it isn't given as a value. The slab's free planes may have distorted too, so its other values are less sure.", "Relaxing forms new Mg–O bonds of 2.17 Å in place of severed ones.", "It moves O atoms by up to 1.2 Å, so the values are of a face that has rearranged, and may no longer end as it was cut.", "The surface energy isn't converged with thickness: a thinner slab gives 0.64 J/m².", "The slab has a gap of at most 0.4 eV, because its faces have states of their own or charge passes between them. Moments or a larger reconstruction could widen the gap and lower the energy.", "The surface stress isn't converged with thickness: a thinner slab gives 1.2 N/m.", "The cut breaks 9.5 Mg–O (2.03 to 2.34 Å) and 6.3 Bi–O (2.15 to 2.46 Å) bonds per nm², besides 3.2 Mg–O (2.81 Å) contacts, for the two new faces together.", "The values leave out spin–orbit coupling, which takes the crystal's gap from 1.69 to 1.55 eV, and can move both band edges.", "The remaining notes are on the crystal's structure and ground state.", "Another structure of this formula, one built by analogy with a form of BaBiO₃, in space group R-3, lies 18 meV per atom below the crystal."]}, "run_times": {"this_property": ["The learned potential PET-OMat, first guess at the structure, which DFT may not use (20 atoms): 12 s on 4 vCPUs (AMD EPYC).", "The learned potential PET-OMat, screening and relaxations of candidate slabs, 3 runs (at most 128 atoms): from 2.6 min (1 face) to 18 min (15 faces) on 16 vCPUs (AMD EPYC), summing to 27 min.", "r²SCAN single point, 16 runs: from 6 s (20 atoms, 5×5×5 k-mesh) to 26 min (200 atoms, 30 k-points, cell with vacuum) on 16 vCPUs, summing to 46 min.", "r²SCAN single point, 5 runs: from 13 s (20 atoms, 60 k-points) to 48 s (40 atoms, 6 k-points, cell with vacuum) on 4 vCPUs (Intel Xeon), summing to 2.4 min.", "r²SCAN relaxation in a fixed cell, 6 runs (cell with vacuum): from 17 s (40 atoms, 6 k-points, 7 steps) to 2.9 min (200 atoms, 4 k-points, 11 steps) on 16 vCPUs, summing to 9.8 min.", "r²SCAN single point with band energies, 3 runs (cell with vacuum): from 41 s (60 atoms, 12 k-points, bands at 29 k-points) to 2.6 min (200 atoms, 4 k-points, bands at 14 k-points) on 16 vCPUs (AMD EPYC), summing to 4.8 min.", "r²SCAN single point with band energies, 2 runs (20 atoms, bands at 1 k-point): 14 s (32 k-points) and 22 s (36 k-points) on 4 vCPUs (Intel Xeon).", "HSE06 single point with band energies (20 atoms, 32 k-points, bands at 3 k-points): 30 s on 16 vCPUs (AMD EPYC).", "HSE06 single point, 2 runs (40 atoms, cell with vacuum): 36 s (6 k-points) and 80 s (9 k-points) on 16 vCPUs.", "Together these used 24 vCPU-hours.", "These runs were for 5 cuts of its faces together."]}}